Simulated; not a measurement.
{"formula": "CeBi3S6", "space_group": "P2_1/m", "property": "a calculation that gave no result", "of": {"calculation": "an absorption spectrum", "settings": {"gap": "HSE06", "wavelength": 589, "thickness": 500}}, "method": {"name": "an absorption spectrum, for the crystal as relaxed in r²SCAN+rVV10", "program": "dft"}, "notes": ["The remaining notes are on the crystal's structure and ground state.", "r²SCAN leaves the 4f electron of trivalent Ce at the Fermi level, which can make an insulator a metal. A partly filled 4f shell has several states in r²SCAN, and a calculation can end in one that is up to 0.1 eV per atom above the lowest.", "The ground state leaves out spin–orbit coupling, which may narrow its gap.", "The ground state's band edges weren't searched for again with spin–orbit coupling, so its gap with that may be too wide. The ground state's two gaps alone don't show whether spin–orbit coupling has inverted the bands.", "Beside the open 4f shell of trivalent Ce, Eu or Yb, the gap in r²SCAN+rVV10 usually opens at the 4f levels, and was 4 to 8 times too narrow in our tests on five oxides.", "With spin–orbit coupling a gap in r²SCAN+rVV10 is usually too narrow, unless the bands are inverted, so it needn't be nearer the real one than the gap without.", "r²SCAN+rVV10 can choose the wrong magnetic order, or give one to a crystal that really has none."], "caution": "The crystal's structure or ground state is in some doubt; see the notes after the results.", "structure": {"cell": {"a": 11.494, "b": 4.008, "c": 11.638, "beta": 106.33}, "sites": [["Ce", "2e", 0.0403, 0.25, 0.1888], ["Bi", "2e", 0.1544, 0.25, 0.5922], ["Bi", "2e", 0.4335, 0.25, 0.3346], ["Bi", "2e", 0.6893, 0.25, 0.9826], ["S", "2e", 0.1114, 0.25, 0.9621], ["S", "2e", 0.4081, 0.25, 0.5847], ["S", "2e", 0.4716, 0.25, 0.1171], ["S", "2e", 0.7568, 0.25, 0.7823], ["S", "2e", 0.8041, 0.25, 0.2524], ["S", "2e", 0.9282, 0.25, 0.6117]], "relaxed_in": "r²SCAN+rVV10", "starting_structure": "a calculated one from the Alexandria database"}, "ground_state": {"method": "r²SCAN+rVV10", "program": "dft", "energy_above_hull_meV_per_atom": 5, "magnetic_order": "antiferromagnetic", "kind_of_order_is_decided_in_this_method": false}, "notes_on_the_results": {"notes": ["It was stopped before it finished.", "The remaining notes are on the crystal's structure and ground state.", "The magnetic order is undecided, since the states that were compared may fill their orbitals differently.", "In its magnetic order, a distortion strains the crystal by up to 0.2% and shifts atoms by up to 0.01 Å, which is averaged out in the structure that is given."]}, "run_times": {"this_calculation": ["r²SCAN+rVV10 single point with independent-particle optics, with its SCF unconverged (40 atoms, 48 k-points, 233 empty bands, spin-polarised): 27 min on 16 vCPUs (Intel Xeon).", "r²SCAN+rVV10 single point with independent-particle optics, unfinished (40 atoms, 48 k-points, 233 empty bands, spin-polarised): 6.3 h on 16 vCPUs (Intel Xeon).", "Together these used 107 vCPU-hours."]}}